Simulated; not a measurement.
{"material": "amorphous Tm₂O₃ on 4H-SiC", "family": "amorphous insulators on GaN and silicon carbide", "design": {"channel": "4H-SiC", "host": "Tm", "guest": null, "share": 0.5, "nitrogen": 0}, "what": "one cell of amorphous Tm₂O₃", "formula": "Tm40O60", "method": "Quenched from the melt with the learned potential PET-MAD, which also gave the vibrations, and relaxed with its cell in r²SCAN (our DFT code). The gap with vibrations is from one snapshot, so its difference from the gap at rest is noisy. A gap is at Γ. It passes over one filled level for every 20 anions, and up to as many empty ones that are spread over fewer than ten atoms. The optical permittivity is from r²SCAN in VASP.", "check_against_measurements": {"summary": "Barriers for holes were compared with 18 photoemission values from three groups, mostly of simple oxides on GaN. A change of insulator within one group's values was 0.63 eV off, against 1.03 eV for predicting no change, but among the metal oxides alone it was hardly better than predicting no change. Barriers for electrons failed the same check (1.6 eV off, no better than no change), and oxynitrides, the interface's own dipole and the other properties are unchecked.", "properties": {"barrier for holes": {"bar": "missed, with an error in a change of 0.63 eV, where 0.5 was allowed and predicting no change gives 1.03", "least_change_taken_as_resolved": "0.65 eV"}}, "failed": {"barrier for electrons": "an error in a change of 1.63 eV, against a bar of 0.50 and 1.60 for predicting no change"}}, "known_limit": "Against 12 measured cases on GaN and SiC, ten of this method's conduction edges were within about 0.8 eV, as often high as low. MgO's was about 3 eV too low, and that of an oxide of Al and Ti 1.5 eV too high. So a change in the barrier for electrons between insulators was no better than predicting none. Where our DFT code holds a lanthanide's 4f shell in the core, it uses pslibrary's PAW files with an added f projector. That projector was set by agreement with VASP, so a repeat in VASP isn't wholly independent.", "caveats": ["The learned potential treated Tm as Lu. DFT has Tm with its 4f shell in the core, so the edges leave out any 4f levels.", "By our own rule, a cell is partly crystallised if its cations' strongest Bragg peak is over half a perfect crystal's. Glassy ones have 0.15 to 0.4 of it, and some lie between.", "The hybrid's gaps of these glasses can miss those of real films by about 2 eV either way. Silica's is 9.9 eV against a measured 8.9 (Afanas'ev and Stesmans, 2000), and MgO's barriers on GaN are 2.3 eV for holes and 0.1 for electrons, against a measured 1.2 and 2.8 (Supardan and colleagues, 2019)."], "quench_ps": 13.8, "partly_crystallised": false, "density_g_cm3": 8.963, "optical_permittivity_zz": 3.731, "gap_ev": {"r2scan": 3.61, "hse06": 4.611, "dielectric_dependent_pbe0": 5.504, "dielectric_dependent_pbe0_with_vibrations": 5.286}, "cations": {"Tm": {"anions_around": 6.075, "median_bond_angstrom": 2.231}}, "largest_force_left_ev_angstrom": 0.028, "structure_from_learned_potential": {"lattice_angstrom": [[11.259, 0.0, 0.0], [0.0, 11.259, 0.0], [0.0, 0.0, 11.259]], "sites_fractional": [["Tm", 0.323, 0.4887, 0.069], ["O", 0.3493, 0.1253, 0.4276], ["O", 0.5244, 0.3337, 0.5259], ["Tm", 0.1059, 0.361, 0.501], ["Tm", 0.1968, 0.0161, 0.4727], ["Tm", 0.403, 0.2731, 0.8746], ["Tm", 0.1101, 0.2055, 0.9556], ["Tm", 0.3783, 0.4967, 0.3416], ["O", 0.5934, 0.3456, 0.8298], ["O", 0.8257, 0.8117, 0.7374], ["O", 0.1235, 0.0584, 0.3181], ["Tm", 0.3944, 0.7702, 0.5175], ["O", 0.1765, 0.6079, 0.1487], ["Tm", 0.98, 0.6915, 0.7736], ["O", 0.9026, 0.0692, 0.5244], ["Tm", 0.6991, 0.6765, 0.8199], ["Tm", 0.3613, 0.2467, 0.5721], ["O", 0.0568, 0.2951, 0.3298], ["Tm", 0.9205, 0.677, 0.3539], ["Tm", 0.8595, 0.1801, 0.1008], ["O", 0.1126, 0.8709, 0.5694], ["O", 0.7493, 0.2885, 0.319], ["Tm", 0.6554, 0.4288, 0.4068], ["O", 0.2564, 0.3936, 0.2203], ["Tm", 0.3494, 0.0078, 0.0566], ["Tm", 0.9009, 0.1962, 0.386], ["O", 0.9612, 0.7841, 0.9539], ["O", 0.6913, 0.7701, 0.1946], ["Tm", 0.8355, 0.7068, 0.0862], ["Tm", 0.4382, 0.0023, 0.7907], ["Tm", 0.9148, 0.4376, 0.917], ["O", 0.7096, 0.8046, 0.955], ["Tm", 0.1497, 0.6446, 0.5387], ["O", 0.8085, 0.8275, 0.439], ["Tm", 0.1388, 0.71, 0.9943], ["Tm", 0.4672, 0.9935, 0.3326], ["O", 0.6893, 0.4552, 0.6107], ["Tm", 0.1687, 0.9354, 0.7444], ["O", 0.7792, 0.5775, 0.43], ["O", 0.4908, 0.1611, 0.7036], ["Tm", 0.0543, 0.9763, 0.1649], ["O", 0.5345, 0.6189, 0.9159], ["O", 0.2818, 0.6574, 0.3996], ["O", 0.5258, 0.3957, 0.2769], ["O", 0.3093, 0.8848, 0.3903], ["Tm", 0.877, 0.504, 0.586], ["Tm", 0.2944, 0.7576, 0.2344], ["O", 0.9627, 0.6896, 0.573], ["O", 0.2002, 0.8635, 0.0978], ["O", 0.269, 0.0718, 0.848], ["O", 0.9834, 0.0645, 0.0045], ["O", 0.8494, 0.5555, 0.7646], ["Tm", 0.6611, 0.7163, 0.5015], ["O", 0.0494, 0.5581, 0.9032], ["O", 0.2893, 0.3952, 0.4756], ["Tm", 0.1946, 0.4671, 0.7983], ["Tm", 0.3853, 0.7136, 0.8086], ["O", 0.1978, 0.1201, 0.1006], ["O", 0.1556, 0.1853, 0.5851], ["O", 0.0858, 0.4988, 0.644], ["O", 0.2393, 0.347, 0.9408], ["O", 0.4599, 0.3598, 0.0348], ["O", 0.4866, 0.1081, 0.9476], ["O", 0.4365, 0.8827, 0.1757], ["O", 0.4286, 0.8614, 0.9248], ["O", 0.7042, 0.2872, 0.0504], ["Tm", 0.5454, 0.7644, 0.0683], ["O", 0.4142, 0.1313, 0.1974], ["Tm", 0.58, 0.2336, 0.2029], ["Tm", 0.0623, 0.4576, 0.2174], ["O", 0.5173, 0.5853, 0.4583], ["Tm", 0.246, 0.2048, 0.2625], ["O", 0.7733, 0.1655, 0.7576], ["Tm", 0.4844, 0.5053, 0.6291], ["O", 0.9144, 0.319, 0.5492], ["O", 0.0527, 0.5377, 0.4042], ["O", 0.7702, 0.5558, 0.9809], ["Tm", 0.6589, 0.1683, 0.9107], ["O", 0.0159, 0.305, 0.8139], ["O", 0.3233, 0.6247, 0.6449], ["Tm", 0.7651, 0.9243, 0.2796], ["O", 0.7529, 0.0497, 0.0081], ["O", 0.5637, 0.6909, 0.6759], ["O", 0.892, 0.0696, 0.2428], ["O", 0.2847, 0.5955, 0.9146], ["Tm", 0.8604, 0.9374, 0.8963], ["O", 0.3553, 0.3813, 0.7227], ["O", 0.4233, 0.6271, 0.1686], ["Tm", 0.6115, 0.4531, 0.9854], ["O", 0.1625, 0.7645, 0.8059], ["O", 0.6356, 0.0636, 0.2834], ["Tm", 0.9536, 0.1752, 0.6807], ["O", 0.9874, 0.3255, 0.0642], ["O", 0.352, 0.8832, 0.6738], ["O", 0.9369, 0.8259, 0.2198], ["Tm", 0.9176, 0.8915, 0.5837], ["O", 0.5477, 0.8514, 0.4465], ["O", 0.9156, 0.5747, 0.1957], ["Tm", 0.6482, 0.2759, 0.661], ["O", 0.9895, 0.9965, 0.7535]]}, "structure_after_r2scan": {"lattice_angstrom": [[11.362, -0.027, 0.335], [-0.027, 11.03, -0.234], [0.335, -0.234, 11.423]], "sites_fractional": [["Tm", 0.3142, 0.4855, 0.0628], ["O", 0.3317, 0.1299, 0.4164], ["O", 0.5349, 0.321, 0.5132], ["Tm", 0.1217, 0.3739, 0.5052], ["Tm", 0.1736, 0.0232, 0.4744], ["Tm", 0.4038, 0.2676, 0.868], ["Tm", 0.1021, 0.1984, 0.9646], ["Tm", 0.3918, 0.4962, 0.3291], ["O", 0.5934, 0.3467, 0.8304], ["O", 0.8324, 0.81, 0.752], ["O", 0.1058, 0.0634, 0.3198], ["Tm", 0.393, 0.7797, 0.5072], ["O", 0.1728, 0.6059, 0.1478], ["Tm", 0.9816, 0.6786, 0.7793], ["O", 0.9647, 0.0593, 0.527], ["Tm", 0.6988, 0.6733, 0.8198], ["Tm", 0.3667, 0.242, 0.5673], ["O", 0.0756, 0.3006, 0.3379], ["Tm", 0.9218, 0.6812, 0.3577], ["Tm", 0.8404, 0.1894, 0.1289], ["O", 0.122, 0.8617, 0.5766], ["O", 0.799, 0.2927, 0.3127], ["Tm", 0.6702, 0.4138, 0.392], ["O", 0.261, 0.396, 0.2219], ["Tm", 0.3385, 1.0, 0.0485], ["Tm", 0.9349, 0.1845, 0.3901], ["O", 0.9589, 0.7833, 0.9649], ["O", 0.6782, 0.7758, 0.1973], ["Tm", 0.8291, 0.7071, 0.0953], ["Tm", 0.4496, 0.9972, 0.7873], ["Tm", 0.9034, 0.4303, 0.9375], ["O", 0.7095, 0.8046, 0.9606], ["Tm", 0.153, 0.656, 0.5406], ["O", 0.8065, 0.8362, 0.4545], ["Tm", 0.1322, 0.7057, 0.9964], ["Tm", 0.4563, 0.999, 0.3223], ["O", 0.6867, 0.4577, 0.6004], ["Tm", 0.1753, 0.934, 0.749], ["O", 0.7804, 0.5789, 0.4284], ["O", 0.4883, 0.1611, 0.6973], ["Tm", 0.0409, 0.9734, 0.167], ["O", 0.5304, 0.621, 0.9146], ["O", 0.2854, 0.6557, 0.3939], ["O", 0.5449, 0.387, 0.2626], ["O", 0.3018, 0.8892, 0.389], ["Tm", 0.8735, 0.5037, 0.5821], ["Tm", 0.2885, 0.7541, 0.2324], ["O", 0.9594, 0.6905, 0.5767], ["O", 0.1954, 0.8598, 0.102], ["O", 0.279, 0.0698, 0.8556], ["O", 0.974, 0.0625, 0.0206], ["O", 0.8473, 0.5443, 0.7675], ["Tm", 0.6567, 0.7173, 0.5014], ["O", 0.0401, 0.552, 0.9106], ["O", 0.3108, 0.4068, 0.4832], ["Tm", 0.1821, 0.4503, 0.8032], ["Tm", 0.386, 0.7066, 0.8051], ["O", 0.1875, 0.1161, 0.1017], ["O", 0.1646, 0.2006, 0.593], ["O", 0.0882, 0.5116, 0.6519], ["O", 0.2368, 0.3397, 0.9427], ["O", 0.4545, 0.3509, 0.0355], ["O", 0.4982, 0.1114, 0.9438], ["O", 0.4255, 0.881, 0.1694], ["O", 0.4281, 0.8593, 0.9195], ["O", 0.714, 0.3044, 0.0364], ["Tm", 0.5445, 0.7662, 0.0652], ["O", 0.4, 0.123, 0.1869], ["Tm", 0.5528, 0.2242, 0.1601], ["Tm", 0.0607, 0.456, 0.2235], ["O", 0.5203, 0.5896, 0.4463], ["Tm", 0.2376, 0.2041, 0.2597], ["O", 0.7758, 0.1675, 0.7363], ["Tm", 0.4716, 0.5038, 0.6072], ["O", 0.9313, 0.3175, 0.5529], ["O", 0.0533, 0.5427, 0.4074], ["O", 0.7614, 0.5604, 0.9844], ["Tm", 0.6728, 0.1743, 0.8997], ["O", 0.0209, 0.3051, 0.8257], ["O", 0.3269, 0.6366, 0.6333], ["Tm", 0.7458, 0.9257, 0.2973], ["O", 0.7482, 0.0631, 0.0112], ["O", 0.565, 0.6921, 0.6764], ["O", 0.8797, 0.0611, 0.2541], ["O", 0.2771, 0.5888, 0.9096], ["Tm", 0.8624, 0.9366, 0.9102], ["O", 0.3565, 0.3814, 0.7222], ["O", 0.4226, 0.6196, 0.1614], ["Tm", 0.6016, 0.4589, 0.9894], ["O", 0.161, 0.7635, 0.8116], ["O", 0.6239, 0.0772, 0.2634], ["Tm", 0.966, 0.1814, 0.684], ["O", 0.984, 0.323, 0.0762], ["O", 0.3549, 0.8875, 0.672], ["O", 0.9219, 0.8241, 0.2271], ["Tm", 0.9221, 0.8856, 0.5979], ["O", 0.5526, 0.8631, 0.4352], ["O", 0.9163, 0.5745, 0.1965], ["Tm", 0.6461, 0.2795, 0.6568], ["O", 0.9954, 0.003, 0.7648]]}, "run_times": ["r²SCAN and HSE06 on the channel's crystal in our DFT code (8 atoms): 8 s on 16 vCPUs (Intel Xeon).", "melt, quench and vibrations of the glass with PET-MAD, 6 runs (100 atoms): 1,040 to 2,305 s each on 4 vCPUs (AMD EPYC, Intel Xeon).", "r²SCAN relaxation of the glass in our DFT code, 6 runs (100 atoms): 101 to 878 s each on 16 vCPUs (AMD EPYC, Intel Xeon).", "levels of the glass in our DFT code, once with HSE06 and twice with dielectric-dependent PBE0, 6 runs (100 atoms): 205 to 472 s each on 16 vCPUs (AMD EPYC, Intel Xeon).", "melt and quench of the insulator on the channel with PET-MAD, 10 runs (270 atoms): 822 to 1,929 s each on 16 vCPUs (AMD EPYC, Intel Xeon).", "r²SCAN relaxation of the stack in our DFT code, 10 runs (366 atoms): 177 to 464 s each on 16 vCPUs (AMD EPYC, Intel Xeon)."]}